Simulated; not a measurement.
{"formula": "Ag5Al2F12", "space_group": "C2/m", "property": "lattice thermal conductivity", "of": {"temperature_K": 300}, "method": {"name": "the phonons' Boltzmann equation with three-phonon, four-phonon and isotope scattering but none by spins, and wave-like tunnelling between branches, on forces from r²SCAN", "program": "The DFT code, phono3py 4.13 and FourPhonon 1.3, with our own scripts for the force constants", "known_error": "In our tests near 300 K, some in PBEsol, crystals that were too anharmonic for this method or had imaginary modes came out at 0.3 to 4 times the measured value."}, "notes": ["The crystal is taken as perfectly ordered, and any mixing of its elements on one kind of site, as in a solid solution, would usually lower the conductivity, and greatly if their masses differ widely.", "An element's sites are numbered in the order in which the structure lists them.", "Wavevectors q are in the reciprocal axes of the conventional cell.", "The remaining notes are on the crystal's structure and ground state.", "r²SCAN can choose the wrong magnetic order, or give one to a crystal that really has none."], "caution": "Some of these results are doubtful; see the notes after them.", "structure": {"cell": {"a": 12.881, "b": 5.748, "c": 7.482, "beta": 108.1}, "sites": [["Ag", "2a", 0, 0, 0], ["Ag", "4i", 0.2907, 0, 0.1135], ["Ag", "4i", 0.2994, 0, 0.6808], ["Al", "4h", 0, 0.2493, 0.5], ["F", "4i", 0.0054, 0, 0.66], ["F", "4i", 0.495, 0, 0.3368], ["F", "8j", 0.132, 0.2405, 0.0616], ["F", "8j", 0.1426, 0.2568, 0.5642]], "relaxed_in": "r²SCAN", "starting_structure": "a calculated one from the Alexandria database"}, "values": {"conductivity_W_per_m_K": null}, "ground_state": {"method": "r²SCAN", "program": "dft", "energy_above_hull_meV_per_atom": 66, "magnetic_order": "antiferromagnetic"}, "notes_on_the_results": {"notes": ["The conductivity isn't settled, since at 300 K the calculated widths of its phonons are on average 10.6% of their frequencies, and we trust this perturbation theory only up to 8%. The fitted force constants give no imaginary phonon.", "The solution itself came to 1.14 W/(m K), as a mean over directions. That and the figures below may be far off, and count as no values. In our tests, crystals that were too anharmonic mostly came out at 0.4 to 0.9 times their measured conductivities, but CuI at 4 times. The force constants were fitted to the forces in 38 randomly displaced supercells, with Born charges found by perturbation theory with PBEsol+U, on the crystal as relaxed in that, with a U of 5 eV on Ag.", "By direction, the solution came to 0.78 W/(m K) along a, 2.09 along b and 0.53 along c, and its principal values are 0.53, 0.80 and 2.09. The lowest lies 1° from c.", "The forces are those of the antiferromagnetic state that was calculated, at 0 K. Its spins then have less symmetry than the crystal, so the fit averages the force constants over their domains, and misses the harmonic forces by 1.1%. Heat that the spins carry is left out, and so is their scattering of phonons. That scattering would lower the lattice's part, above all where the spins are disordered. In our test at 300 K, MnF₂, MnO and MnTe, and NiO and Fe₂O₃ with a U, came out at 0.7 to 1.4 times their measured conductivities, but Cr₂O₃ at 3.4 times.", "The heat capacity is 2.56 MJ/(m³ K). In displacements as large as classical thermal motion's, the cubic forces are 20% of the harmonic ones. The strongest bonds set that figure, which says little of a loosely held atom. Over all the modes, most of which carry little heat, the phonons' widths are on average 10.6% of their frequencies. Four-phonon collisions make 21% of the scattering of those that carry the heat.", "Half of the heat is carried by phonons below 120 cm⁻¹, and nine tenths below 506, in a spectrum that reaches 746 and whose widest gap runs from 607 to 677. Half is carried by free paths of over 1.6 nm, in modes that hold 4.2% of the heat capacity. Half is carried by phonons that are faster than 1.9 km/s, and half by those that live longer than 0.59 ps. These medians follow whichever modes still carry the heat, so more scattering can raise them. Those figures are of the mean over directions. In the worst one, half of the heat is carried by modes that hold 0.24% of the heat capacity, and the carriers' velocities have a median component that way of 1.7 km/s, and their lifetimes a median of 3.7 ps. In the best, those are 4.1%, 2.1 km/s and 0.48 ps.", "By frequency, in steps of 100 cm⁻¹ from zero, the shares of the heat are 48, 11, 10, 9, 12 and 9%, with 2% above 600. By branch, counted from the lowest at each wavevector, the first 6 carry 13, 15, 6, 3, 1 and 1%, and the other 51 together 61%.", "These are the 8 modes with the largest shares of the heat on this mesh of 378 wavevectors, each with its number of equivalent wavevectors, its frequency, speed and lifetime, and their joint share: branch 2 at q = (0, 0, 1/7), ×2, 9 cm⁻¹, 2.3 km/s, 28 ps, 3.0%; branch 3 at q = (0, 0, 1/7), ×2, 22 cm⁻¹, 3.2 km/s, 10 ps, 2.1%; branch 2 at q = (0, 1/9, 1/7), ×4, 17 cm⁻¹, 1.8 km/s, 13 ps, 1.4%; branch 2 at q = (1/3, 0, −1/7), ×2, 15 cm⁻¹, 1.9 km/s, 12 ps, 1.1%; branch 1 at q = (1/3, 1/9, −1/7), ×4, 16 cm⁻¹, 1.9 km/s, 8.1 ps, 1.1%; branch 4 at q = (1/3, 0, 0), ×2, 42 cm⁻¹, 3.8 km/s, 2.5 ps, 1.0%; branch 3 at q = (0, 1/9, 1/7), ×4, 32 cm⁻¹, 2.9 km/s, 3.1 ps, 0.9%; branch 1 at q = (0, 1/9, 1/7), ×4, 12 cm⁻¹, 1.7 km/s, 9.2 ps, 0.9%. The modes nearest Γ also stand for the longer waves that the mesh misses, so their shares, and those of the lowest frequencies, depend on the mesh. The four-phonon rates are sampled at random, so the lifetime and share of a mode that is scattered mostly that way can be far off.", "It would be 18% higher without four-phonon scattering, the same with one isotope of each element, and the same by relaxation times, which treat every collision as resisting the flow. Tunnelling between modes gives 41% of it, or 0.46 W/(m K), which is left out of the shares of the heat above. Our own correction for the longest sound waves, which phono3py's mesh samples poorly, gives 4% of the conductivity. In grains of 100 nm, whose walls scatter every phonon, it is 1.10 W/(m K), or 96% as much. That includes 0.46 W/(m K) of tunnelling, which was calculated again with the walls' scattering added to the modes' widths. Of the heat in those grains, tunnelling aside, half is carried below 123 cm⁻¹ and nine tenths below 513, and the lowest three branches carry 30%. With tunnelling, the conductivity within such a grain is 0.74 W/(m K) along a, 2.06 along b and 0.49 along c. Tunnelling isn't calculated again for the mean values without four-phonon scattering and with one isotope of each element, but is held at 0.46 W/(m K).", "By the fitted force constants, the lowest optical mode at Γ is 38 cm⁻¹, with 72% of its kinetic energy on Ag (33% on Ag2 and 24% on Ag3) and 23% on F; and the lowest mode of the waves that double the cell, at the zone-boundary point q = (1, 0, 0), is 15 cm⁻¹, moving the atoms mostly along c, with 67% of its kinetic energy on Ag (33% on Ag3 and 22% on Ag2) and 26% on F. Under 40 cm⁻¹ the fit can be off by tens of cm⁻¹, and can hide a weak instability. A mode can be low because its atoms are heavy, so these shares needn't show which atom is held most loosely.", "At 300 K its phonons are strongly damped. Heat then also shifts their frequencies, which is left out, and can change the value by a third or more.", "In its harmonic spectrum, by frozen waves, a mode at Γ or on the zone's boundary is too soft, beside the calculation's noise, to be sure of its frequency or that it's real.", "The remaining notes are on the crystal's structure and ground state.", "Without a U, the gap in r²SCAN of a compound with moments on an open d shell can be several times too narrow."]}, "run_times": {"this_property": ["Drawing of randomly displaced supercells: 3 s on 4 vCPUs (Intel Xeon).", "r²SCAN single point, 42 runs (spin-polarised): from 37 s (114 atoms, 4 k-points) to 9.3 min (190 atoms, 12 k-points) on 16 vCPUs (Intel Xeon), summing to 95 min.", "PBEsol+U single point, 3 runs (38 atoms, spin-polarised): from 19 s (24 k-points) to 80 s (80 k-points) on 16 vCPUs (Intel Xeon), summing to 2.0 min.", "PBEsol+U search for the lowest filling of the orbitals (38 atoms, 6 k-points, spin-polarised, light settings): 40 s on 4 vCPUs (Intel Xeon).", "PBEsol+U relaxation (38 atoms, 24 k-points, spin-polarised, 7 steps): 35 s on 16 vCPUs (Intel Xeon).", "PBEsol+U single point with band energies, 2 runs (38 atoms, 80 k-points, spin-polarised): 98 s (bands at 85 k-points) and 2.1 min (bands at 54 k-points) on 16 vCPUs (Intel Xeon).", "PBEsol+U DFPT permittivity and Born charges with their ground state (38 atoms, 48 k-points, further k-points of its own for the field's response, spin-polarised): 9.3 min on 16 vCPUs (Intel Xeon).", "phono3py and FourPhonon, phonon Boltzmann transport with three-phonon scattering and randomly sampled four-phonon processes, after a fit of force constants to given forces (19 atoms, 378 three-phonon q-points): 6.0 min on 16 vCPUs (AMD EPYC).", "Together these used 31 vCPU-hours."]}}